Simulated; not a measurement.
{"title": "On bare β-Ga₂O₃(010), one Ga atom takes 2 acnac", "sort": "removal by an acid", "process": "A model of a step in thermal atomic layer etching. Materials and reagents are varied systematically, so this pair needn't be a known or workable etch.", "surface": "bare β-Ga₂O₃(010). The reacting atom is one of the top Ga atoms, chosen for its low coordination. It starts with 3 O as neighbours.", "notation": "Each energy is that of its equation's right side less the left, so it's negative where energy is released. What isn't in square brackets is a gas. acnac is 4-iminopent-2-en-2-olate.", "series": [{"series": "On oxides, a metal atom takes 2 acnac", "what_changes": "the surface", "here": "bare β-Ga₂O₃(010)"}, {"series": "On bare β-Ga₂O₃(010), one Ga atom takes 2 of an anionic ligand", "what_changes": "the ligand", "here": "acnac"}, {"series": "On bare β-Ga₂O₃(010), one Ga atom takes one acnac after another", "what_changes": "their number", "here": 2}], "method": {"slab": "The slab was cut from the bulk crystal, with 6 planes, of which the lowest 2 are held. Its back is bare and relaxed. For this record DFT relaxed all but the 40 held atoms of the slab's 120 (Ga₄₈O₇₂), in a periodic cell of 11.59 by 12.21 Å at 104° (1.37 nm²) that is 27.5 Å high.", "dft": "Plane-wave PAW DFT in our DFT code, with a cutoff of 570 eV (around which the plane waves fade out), the Γ point alone, Gaussian smearing of 0.02 eV and a dipole correction. Each gas is one molecule in a box, at the same cutoff. Structures were converged on r²SCAN+rVV10's own forces, to 0.03 eV/Å unless a doubt says otherwise, by our optimiser, in which a learned potential only chooses the next point. Each energy is then a single point with a search for lower electronic states, magnetic ones included. The values in HSE06-D3(BJ), rev-vdW-DF2, RPBE and ωB97M-V are such single points on r²SCAN+rVV10's structures, and not those methods' own minima or saddles. RPBE has no dispersion term, so can put a state that dispersion binds, as it does a large adsorbed molecule, far too high.", "search": "Each changed surface was searched with the potential PET-MAD-S 1.6, learned from r²SCAN without spin, with D3(BJ) added, in 432 to 672 relaxations from random starts, short hot dynamics, ligands placed anew, hops of anions and hops of protons. Only forms in which every ligand is whole and bonded to the reacting atom, and no other metal atom has moved by over 1.6 Å, were counted. Those counts include a deeper search, from new starts and with more moves of anions, for the surface with 1 acnac on its Ga atom and 1 H on its O atoms and the surface with 2 acnac on its Ga atom and 2 H on its O atoms. More starts were then made from these states' forms and their relatives' (with other ligands, or more or fewer, on this slab or a like one), and most were first relaxed and ranked with a second learned potential. Such a start led DFT to the given form of [the surface with 1 acnac on its Ga atom and 1 H on its O atoms] and [the surface with 2 acnac on its Ga atom and 2 H on its O atoms]. This record's counts and times leave out that ranking, and the starts that weren't kept. Molecules' shapes and spins were searched with the learned potential OrbMol-v2. DFT relaxed the lowest one or few of each, and its own lowest is given. A lower form may exist."}, "known_errors": ["This sort missed our check against whether acetylacetone etches oxide powders continuously, a little or not at all, which tests only an order. Over 9 cases, the energy of an atom's whole removal from one flat face in r²SCAN+rVV10 put 7 of 20 like pairs (35%) in the measured order, where the mark was 75% and chance gives 50%. So these energies alone don't tell which oxides an acid etches. No other acid was tested. Split afterwards, 4 of 6 pairs of one valence were right, but only 3 of the other 14. The likely reason is that these energies lack the entropy of the gas that is used up, and so favour a metal that takes more ligands.", "A search with twice the effort and another seed led DFT to a form of one of the changed surfaces over 0.1 eV lower in 11 of 46 repeated cases (by up to 1.33 eV). Those repeats were made without any deeper search. On halides, slabs with 1.5 to 2.1 times the atoms changed 12 cases' energies by 0.076 eV on average (2.1% of their mean size), and by at most 0.22. VASP, on the same structures and where it found the same total moments, changed 26 cases' energies by 0.035 eV on average (1.3% of their mean size), and by at most 0.18. A finer k-mesh changed 24 cases' energies by 0.007 eV on average (0.2% of their mean size), and by at most 0.08.", "With two or more ligands on the atom, one search alone can miss a far lower form. ", "Molecules and crystals passed our check of the changes between like cases, against measured or tabulated enthalpies, which include the vibrations that these energies lack. r²SCAN+rVV10's mean errors, with their shares of the enthalpies' mean size, were 0.17 eV (5%) for 19 sublimations of halides, 0.10 eV (9%) for 13 gaseous dimers and adducts, 0.31 eV (33%) for 9 gas reactions that each exchange two to four F for Cl (half of it from InF₃ alone) and 0.33 eV (35%) for 4 reactions that form gaseous acetylacetonates. In the first two groups its values mostly lie above the enthalpies. On r²SCAN+rVV10's structures the four shares were 4, 8, 50 and 52% in HSE06-D3(BJ); 11, 10, 39 and 46% in rev-vdW-DF2; 43, 42, 41 and 53% in RPBE; 4, 5, 35 and 24% in ωB97M-V.", "Energies are electronic ones, extrapolated to no smearing, with no zero-point, thermal or entropy terms and no spin–orbit coupling. They hold for this slab and coverage, and the slab's size wasn't varied for this case.", "These are differences between minima. No barrier was calculated, nor any decomposition of the ligands, and each gas is the one written molecule, though some would condense or form larger ones."], "doubts": ["Some of these results are doubtful; see the notes after them."], "values": [{"quantity": "energy to take up the last ligand from its acid", "definition": "[the surface with 1 acnac on its Ga atom and 1 H on its O atoms] + Hacnac → [the surface with 2 acnac on its Ga atom and 2 H on its O atoms]", "eV": {"r²SCAN+rVV10": -2.19, "HSE06-D3(BJ)": -2.07, "rev-vdW-DF2": -1.85, "RPBE": -1.03, "ωB97M-V": -2.08}, "agreement": "The 4 methods with dispersion agree on the sign, and span 0.34 eV, or 16% of r²SCAN+rVV10's value. RPBE, without dispersion, has the same sign as r²SCAN+rVV10."}], "notes": ["With 1 acnac, 1 of the surface's own O has changed site. That state's energy includes this, on which the methods can differ much.", "With 2 acnac, 1 of the surface's own O has changed site. That state's energy includes this, on which the methods can differ much.", "With 2 acnac, the Ga atom has moved 4.0 Å from its site, and is already partly removed."], "states": {"about": "All of these are r²SCAN+rVV10's, unless a key names another method. An atom's number is its place in the cell, and a bonded neighbour is any atom within about 1.3 times the sum of the covalent radii. A slab's gap and edges are those of the whole thin slab at its k-points, surface states and underside included, so they aren't the material's own. The dipole is the whole cell's, and is positive where its positive end is on top. Numbers differ from state to state. Positions are those of the reacting atom, its ligands and their bonded neighbours, or of the atoms around a vacancy, with the vacuum along +z.", "each": [{"state": "the starting surface", "formula": "Ga₄₈O₇₂", "bonded_neighbours_Å": {"Ga104": "O111 1.73, O116 1.79, O98 1.83"}, "bonds_that_tie_it_to_the_surface_Å": {"Ga104": [1.73, 1.79, 1.83]}, "bader_charges_e": {"Ga104": 1.85}, "gap_eV": {"r²SCAN+rVV10": 1.92, "HSE06-D3(BJ)": 3.11}, "band_edges_from_the_vacuum_eV": {"r²SCAN+rVV10": {"highest_filled": -6.41, "lowest_empty": -4.48}, "HSE06-D3(BJ)": {"highest_filled": -7.19, "lowest_empty": -4.08}}, "dipole_e_Å": 0.0, "positions_Å": "O98 4.44 11.78 12.22; Ga104 4.29 10.41 13.43; O111 2.68 9.92 13.80; O116 5.84 9.57 13.76"}, {"state": "the surface with 1 acnac on its Ga atom and 1 H on its O atoms", "formula": "Ga₄₈C₅H₉NO₇₃", "other_starts_relaxed_by_dft_lie_higher_by_eV": [0.11, 0.14, 0.14, 0.72, 0.81, 0.83, 0.84], "bonded_neighbours_Å": {"Ga104": "O111 1.77, O98 1.83, O110 1.87, O122 2.00", "H121": "O116 0.97"}, "bonds_that_tie_it_to_the_surface_Å": {"Ga104": [1.77, 1.83, 1.87]}, "ligands'_bonds_to_metal_atoms_Å": ["acnac: O122–Ga102 2.10, O122–Ga104 2.00, N128–Ga108 1.90"], "rise_from_its_starting_place_Å": 0.37, "bader_charges_e": {"Ga104": 1.9, "O122": -1.26, "N128": -1.37, "sum over the ligands": -0.51}, "gap_eV": {"r²SCAN+rVV10": 1.92, "HSE06-D3(BJ)": 3.11}, "dipole_e_Å": 1.02}, {"state": "the surface with 2 acnac on its Ga atom and 2 H on its O atoms", "formula": "Ga₄₈C₁₀H₁₈N₂O₇₄", "other_starts_relaxed_by_dft_lie_higher_by_eV": [0.2, 0.24, 0.4, 0.94, 0.95, 0.98, 1.02], "bonded_neighbours_Å": {"Ga104": "O112 1.91, O116 1.94, O138 1.99, O123 2.35, N129 1.98, N144 1.98", "H121": "O98 0.99", "H122": "O111 0.97"}, "bonds_that_tie_it_to_the_surface_Å": {"Ga104": [1.91, 1.94]}, "ligands'_bonds_to_metal_atoms_Å": ["acnac: O123–Ga102 1.94, O123–Ga104 2.35, N129–Ga104 1.98", "acnac: O138–Ga104 1.99, N144–Ga104 1.98"], "rise_from_its_starting_place_Å": 1.85, "bader_charges_e": {"Ga104": 1.98, "O123": -1.25, "N129": -1.29, "O138": -1.26, "N144": -1.38, "sum over the ligands": -1.24}, "gap_eV": {"r²SCAN+rVV10": 2.01, "HSE06-D3(BJ)": 3.2}, "band_edges_from_the_vacuum_eV": {"r²SCAN+rVV10": {"highest_filled": -4.69, "lowest_empty": -2.68}, "HSE06-D3(BJ)": {"highest_filled": -5.49, "lowest_empty": -2.28}}, "dipole_e_Å": 1.31, "positions_Å": "O98 4.41 11.83 12.24; Ga102 7.18 13.01 13.76; Ga104 7.73 9.67 15.28; O111 11.52 11.98 14.87; O112 8.75 10.14 13.74; O116 6.33 9.42 13.97; H121 5.36 11.74 12.48; H122 10.97 12.73 15.15; O123 7.03 11.92 15.35; C124 6.92 12.51 16.52; C125 7.09 14.00 16.56; C126 6.60 11.84 17.67; C127 6.29 10.46 17.80; C128 5.64 10.02 19.08; N129 6.54 9.59 16.86; H130 6.23 14.47 16.08; H131 7.17 14.36 17.58; H132 7.99 14.29 15.99; H133 6.48 12.44 18.56; H134 4.68 10.53 19.20; H135 5.48 8.95 19.10; H136 6.27 10.31 19.93; H137 6.24 8.64 17.10; O138 9.24 10.49 16.28; C139 9.96 9.86 17.16; C140 10.84 10.74 17.98; C141 9.99 8.49 17.33; C142 9.33 7.54 16.51; C143 9.74 6.10 16.65; N144 8.43 7.85 15.60; H145 11.57 11.23 17.32; H146 11.38 10.19 18.76; H147 10.24 11.54 18.43; H148 10.66 8.10 18.08; H149 10.25 5.92 17.59; H150 10.42 5.84 15.82; H151 8.87 5.44 16.57; H152 8.18 7.02 15.04"}, {"state": "Hacnac", "formula": "C₅H₉NO", "bonded_neighbours_Å": {"H1": "N8 1.02"}, "bader_charges_e": {"H1": 0.51, "O2": -1.21, "N8": -1.28}}]}, "notes_on_the_results": {"doubts": ["In the surface with 2 acnac on its Ga atom and 2 H on its O atoms the ligands come within 2.9 Å of their periodic images, so its energy is that of a crowded layer."]}, "run_times": ["r²SCAN+rVV10 relaxation in our DFT code, with the learned potential PET-MAD choosing the steps, 17 runs (120 to 152 atoms): 53 to 347 s each on 16 vCPUs (AMD EPYC, AMD EPYC 9755, Intel Xeon).", "r²SCAN+rVV10 single point in our DFT code, with a search for lower electronic states, 17 runs (120 to 152 atoms): 66 to 302 s each on 16 vCPUs (AMD EPYC, AMD EPYC 9755, Intel Xeon, Intel Xeon 6975P-C).", "search for low forms with the learned potential PET-MAD and D3(BJ), 6 runs (122 to 152 atoms): 1,364 to 3,651 s each on 16 vCPUs (AMD EPYC, Intel Xeon).", "search for low forms with the learned potential PET-MAD and D3(BJ) (120 atoms): 2,287 s on 32 vCPUs (AMD EPYC).", "rev-vdW-DF2 single point in our DFT code, with a search for lower electronic states, 3 runs (120 to 152 atoms): 42 to 123 s each on 16 vCPUs (AMD EPYC, AMD EPYC 9755).", "RPBE single point in our DFT code, with a search for lower electronic states, 3 runs (120 to 152 atoms): 30 to 96 s each on 16 vCPUs (AMD EPYC, AMD EPYC 9755).", "HSE06-D3(BJ) single point in our DFT code, with a search for lower electronic states (120 atoms): 12 s on one H200.", "ωB97M-V single point in our DFT code, with a search for lower electronic states (120 atoms): 27 s on one H200.", "HSE06-D3(BJ) single point in our DFT code, with a search for lower electronic states, 2 runs (136 to 152 atoms): 18 s each on one H100.", "ωB97M-V single point in our DFT code, with a search for lower electronic states, 2 runs (136 to 152 atoms): 37 to 43 s each on one H100.", "search for a molecule's low forms with the learned potential OrbMol-v2 (16 atoms): 68 s on 8 vCPUs (Intel Xeon).", "r²SCAN+rVV10 relaxation of a molecule in our DFT code, with the learned potential OrbMol-v2 choosing the steps (16 atoms): 30 s on 16 vCPUs (AMD EPYC).", "r²SCAN+rVV10 single point of a molecule in our DFT code, with a search for lower electronic states (16 atoms): 53 s on 8 vCPUs (AMD EPYC).", "rev-vdW-DF2 single point of a molecule in our DFT code, with a search for lower electronic states (16 atoms): 33 s on 8 vCPUs (AMD EPYC).", "RPBE single point of a molecule in our DFT code, with a search for lower electronic states (16 atoms): 18 s on 8 vCPUs (AMD EPYC).", "HSE06-D3(BJ) single point of a molecule in our DFT code, with a search for lower electronic states (16 atoms): 19 s on one H200.", "ωB97M-V single point of a molecule in our DFT code, with a search for lower electronic states (16 atoms): 20 s on one H200."]}